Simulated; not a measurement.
{"material": "Rh5Si3", "space_group": "Pbam (55)", "method": "Plane-wave PAW DFT in our DFT code, on a perfect, fully ordered crystal, which may really be disordered, or stable only at another pressure or temperature. The main method, r²SCAN, relaxed it at 0 K within its space group, and searched its primitive cell for a lower electronic or magnetic state. Its Fermi surface is in r²SCAN, PBEsol, LAK (the meta-GGA of Lebeda, Aschebrock and Kümmel), HSE06 and r²SCAN with spin–orbit coupling, all from that structure and any moments, with no further search. Spin–orbit coupling is left out unless it's named. The interpolated bands were cut into sheets at a row of energies, for a thermal mean at 295 K, and Chambers's formula was summed over the electrons' semiclassical orbits on them, without magnetic breakdown. Except in any section on phonons, the scattering isn't calculated. Every state is assumed to have either the same mean free path λ or the same relaxation time, whose size then cancels from the weak-field Hall coefficient. In r²SCAN with spin–orbit coupling the sheets are the program's coarser ones, since the run with the usual ones failed. The Hall tensors for assumed scattering in r²SCAN with spin–orbit coupling, at 295 K, and any bands' parts of them, come instead from further runs, in which our own code summed the weak-field limit of Chambers's formula over the sheets' triangles, with no orbits. Those sheets were cut at the usual accuracy.", "definitions": "The Hall tensor R is that of E = (R B) × J, and is negative for electrons. Its mean is a third of its trace. The Hall density is 1/|eR|, from that mean, and counts the carriers only for a single round pocket. ρλ is the resistivity times an equal path, and its mean is that of the mean conductivity. The Hall mobility is the size of the mean R over the mean resistivity, so in an anisotropic metal it mixes directions. It's left out where the anisotropy is extreme, or puts it above the mobility for every choice of axes. The ballistic conductance is per area of the named plane. x lies along a, y in the plane of a and b, and z at right angles to both.", "tests": "Our tests, as shares of a Hall tensor's largest component (or of 0.5e-10 m³/C, if that is more), for assumed scattering: in the main method, finer meshes and sheets moved about 4,000 metals' tensors at 0 K by a median 0.3%, about one in 100 by over 10%, and the worst by 56%. Our own sum over the triangles stands in for the orbits where the usual sheets failed, where ρλ differs over tenfold between directions, or where the tensors at 0 and 295 K lie very far apart. In PBEsol, VASP with BoltzTraP2 repeated 131 cells of up to 8 atoms within a median 2.5% for equal paths and 5% for equal times, though a tenth were over about 20% off, and the worst 73%. The finer settings moved the mean transverse magnetoresistance at 100 T nm by a median 0.3% of itself and up to 20%, where it's over 0.001%. HSE06's k-mesh is twice as coarse as the others', and neither it nor the phonons' meshes were tested.", "lab_check": "Our Hall coefficients missed their lab check, which was fixed beforehand for equal paths. In 15 nonmagnetic compounds at room temperature, two of them silicides and none an aluminide, the main method's differed from the measured ones by a median 59%, with one sign wrong, and 5 of 14 elements' signs were wrong too. For equal times the compounds' differed by 57%, with no sign wrong. With the phonons' own scattering they differed by 39%, with no sign wrong, in the 14 that gave a value. Most of the measurements are of films or were read off figures, and three doubtful ones were left out. Other studies of three of our worst misses, which we looked for only afterwards, differ from those used by up to tenfold and lie nearer to ours, so these figures may overstate our errors up to twofold.", "series": ["The Rh–Si system: Hall coefficients", "Crystals in Pbam with 2+4+4 Rh and 2+4 X in the primitive cell: Hall coefficients"], "doubts": ["Some of these results are doubtful; see the notes after them."], "with_the_phonons'_scattering": "Its phonons weren't calculated, so its stability is unchecked too.", "Hall_coefficient_at_295_K_for_assumed_scattering_1e-10_m3_C": {"r²SCAN": {"equal_mean_free_paths": {"field along a": 2.38, "field along b": 2.83, "field along c": 0.136, "mean": 1.78}, "equal_relaxation_times": {"field along a": 1.13, "field along b": 1.83, "field along c": 0.046, "mean": 1.0}}, "PBEsol": {"equal_mean_free_paths": {"field along a": 2.55, "field along b": 2.68, "field along c": -0.114, "mean": 1.71}, "equal_relaxation_times": {"field along a": 1.02, "field along b": 1.67, "field along c": -0.28, "mean": 0.803}}, "LAK": {"equal_mean_free_paths": {"field along a": 2.29, "field along b": 2.76, "field along c": 0.23, "mean": 1.76}, "equal_relaxation_times": {"field along a": 1.13, "field along b": 1.83, "field along c": 0.356, "mean": 1.1}}, "HSE06": {"equal_mean_free_paths": {"field along a": 2.42, "field along b": 1.97, "field along c": 0.006, "mean": 1.47}, "equal_relaxation_times": {"field along a": 0.979, "field along b": 0.792, "field along c": 1.29, "mean": 1.02}}, "r²SCAN with spin–orbit coupling": {"equal_mean_free_paths": {"field along a": 4.59, "field along b": 2.64, "field along c": -0.508, "mean": 2.24}, "equal_relaxation_times": {"field along a": 1.43, "field along b": 1.63, "field along c": -0.455, "mean": 0.868}}}, "its_mean_for_equal_paths": {"sign": "All 5 methods with a value have it positive, though they share that assumption.", "range_across_methods_1e-10_m3_C": 0.77, "as_percent_of_their_mean_size": 43.0}, "from_that_mean": {"r²SCAN": {"sign": "as of holes", "Hall_density_1e22_per_cm3": 3.5, "Hall_density_per_atom": 0.462, "Hall_mobility_for_each_nm_of_path_cm2_V_s": 0.949}, "PBEsol": {"sign": "as of holes", "Hall_density_1e22_per_cm3": 3.66, "Hall_density_per_atom": 0.484, "Hall_mobility_for_each_nm_of_path_cm2_V_s": 0.903}, "LAK": {"sign": "as of holes", "Hall_density_1e22_per_cm3": 3.55, "Hall_density_per_atom": 0.469, "Hall_mobility_for_each_nm_of_path_cm2_V_s": 0.935}, "HSE06": {"sign": "as of holes", "Hall_density_1e22_per_cm3": 4.25, "Hall_density_per_atom": 0.562, "Hall_mobility_for_each_nm_of_path_cm2_V_s": 0.766}, "r²SCAN with spin–orbit coupling": {"sign": "as of holes", "Hall_density_1e22_per_cm3": 2.79, "Hall_density_per_atom": 0.368, "Hall_mobility_for_each_nm_of_path_cm2_V_s": 1.1}}, "by_band_in_r²SCAN_for_equal_paths": {"about": "The bands near the Fermi level, upwards in energy, but for those with next to no part. Two that a screw axis sticks together on a face of the zone count as one.", "bands": [{"percent_of_the_conductivity": 15.8, "part_of_the_mean_Hall_coefficient_1e-10_m3_C": 2.83}, {"percent_of_the_conductivity": 77.2, "part_of_the_mean_Hall_coefficient_1e-10_m3_C": 0.808}, {"percent_of_the_conductivity": 7.0, "part_of_the_mean_Hall_coefficient_1e-10_m3_C": -1.86}]}, "magnetoresistance": {"about": "The rise of the resistivity in a field, in % and to no finer than 0.001, for equal paths. It depends only on the field times the path. A mean is over fields and currents along x, y and z. These values have no lab check.", "transverse_mean": {"r²SCAN": {"100 T nm": 2.8, "1000 T nm": 60.0}, "PBEsol": {"100 T nm": 2.8, "1000 T nm": 60.0}, "LAK": {"100 T nm": 2.8, "1000 T nm": 59.0}, "HSE06": {"100 T nm": 2.8, "1000 T nm": 59.0}, "r²SCAN with spin–orbit coupling": {"100 T nm": 2.5, "1000 T nm": 67.0}}, "longitudinal_mean": {"r²SCAN": {"100 T nm": 1.2, "1000 T nm": 25.0}, "PBEsol": {"100 T nm": 1.2, "1000 T nm": 25.0}, "LAK": {"100 T nm": 1.2, "1000 T nm": 25.0}, "HSE06": {"100 T nm": 1.2, "1000 T nm": 24.0}, "r²SCAN with spin–orbit coupling": {"100 T nm": 0.98, "1000 T nm": 20.0}}, "in_r²SCAN_at_100_T_nm": {"field along x": {"current along x": 0.84, "current along y": 4.2, "current along z": 2.4}, "field along y": {"current along x": 1.8, "current along y": 1.8, "current along z": 2.8}, "field along z": {"current along x": 1.5, "current along y": 4.5, "current along z": 1.1}}}, "Fermi_surface": {"r²SCAN": {"rho_lambda_1e-16_ohm_m2": {"along a": 16.5, "along b": 27.6, "along c": 15.9, "mean": 18.8}, "mean_speed_1e5_m_s": 3.03, "ballistic_conductance_1e15_S_m2": {"(001)": 0.438, "(100)": 0.441, "(010)": 0.319, "(110)": 0.41, "(101)": 0.435, "(011)": 0.43, "(111)": 0.428}}, "PBEsol": {"rho_lambda_1e-16_ohm_m2": {"along a": 16.7, "along b": 27.6, "along c": 15.9, "mean": 18.9}, "mean_speed_1e5_m_s": 2.83, "ballistic_conductance_1e15_S_m2": {"(001)": 0.439, "(100)": 0.436, "(010)": 0.318, "(110)": 0.407, "(101)": 0.433, "(011)": 0.43, "(111)": 0.425}}, "LAK": {"rho_lambda_1e-16_ohm_m2": {"along a": 16.4, "along b": 27.5, "along c": 16.1, "mean": 18.8}, "mean_speed_1e5_m_s": 3.09, "ballistic_conductance_1e15_S_m2": {"(001)": 0.435, "(100)": 0.443, "(010)": 0.32, "(110)": 0.412, "(101)": 0.434, "(011)": 0.427, "(111)": 0.426}}, "HSE06": {"rho_lambda_1e-16_ohm_m2": {"along a": 14.9, "along b": 27.7, "along c": 18.7, "mean": 19.2}, "mean_speed_1e5_m_s": 3.81, "ballistic_conductance_1e15_S_m2": {"(001)": 0.392, "(100)": 0.467, "(010)": 0.322, "(110)": 0.429, "(101)": 0.416, "(011)": 0.389, "(111)": 0.408}}, "r²SCAN with spin–orbit coupling": {"rho_lambda_1e-16_ohm_m2": {"along a": 17.4, "along b": 31.5, "along c": 17.0, "mean": 20.3}, "mean_speed_1e5_m_s": 2.89, "ballistic_conductance_1e15_S_m2": {"(001)": 0.408, "(100)": 0.411, "(010)": 0.284, "(110)": 0.381, "(101)": 0.408, "(011)": 0.399, "(111)": 0.399}}}, "at_0_K": {"Hall_coefficient_1e-10_m3_C": {"r²SCAN": {"equal_mean_free_paths": {"field along a": 7.39, "field along b": 3.45, "field along c": 1.65, "mean": 4.16}, "equal_relaxation_times": {"field along a": 3.76, "field along b": 1.97, "field along c": -0.294, "mean": 1.81}}}, "largest_change_of_a_component_with_finer_meshes_and_sheets_in_r²SCAN": {"equal_mean_free_paths": {"1e-10_m3_C": 0.027, "percent_of_the_largest_component": 0.4}, "equal_relaxation_times": {"1e-10_m3_C": 0.013, "percent_of_the_largest_component": 0.4}}}, "copper_calculated_likewise": {"Hall_coefficient_at_295_K_1e-10_m3_C": {"with_the_phonons'_scattering": {"r²SCAN": -0.399, "PBEsol": -0.389, "RPBE": -0.477}, "equal_mean_free_paths": {"r²SCAN": -0.357, "PBEsol": -0.358, "LAK": -0.35, "HSE06": -0.375}, "equal_relaxation_times": {"r²SCAN": -0.452, "PBEsol": -0.453, "LAK": -0.444, "HSE06": -0.472}}, "transverse_magnetoresistance_at_100_T_nm_percent": {"r²SCAN": 0.027, "PBEsol": 0.027, "LAK": 0.027, "HSE06": 0.028}}, "structure_in_r²SCAN": {"conventional_cell": {"lengths_A": [5.3461, 10.221, 3.8687], "angles_deg": [90.0, 90.0, 90.0]}, "primitive_vectors_A": [[5.3461, 0.0, 0.0], [0.0, 10.221, 0.0], [0.0, 0.0, 3.8687]], "fractional_sites": [["Rh", 0.0, 0.0, 0.0], ["Rh", 0.5, 0.5, 0.0], ["Rh", 0.1604, 0.2874, 0.0], ["Rh", 0.8396, 0.7126, 0.0], ["Rh", 0.3396, 0.7874, 0.0], ["Rh", 0.6604, 0.2126, 0.0], ["Rh", 0.166, 0.6075, 0.5], ["Rh", 0.834, 0.3925, 0.5], ["Rh", 0.334, 0.1075, 0.5], ["Rh", 0.666, 0.8925, 0.5], ["Si", 0.0, 0.5, 0.0], ["Si", 0.5, 0.0, 0.0], ["Si", 0.094, 0.8449, 0.5], ["Si", 0.906, 0.1551, 0.5], ["Si", 0.406, 0.3449, 0.5], ["Si", 0.594, 0.6551, 0.5]]}, "notes_on_the_results": {"doubts": ["In HSE06 the program warned of a possible lower state, with a gap or unpaired spins, though true metals can get that warning too. None was searched for."]}, "run_times": ["r²SCAN relaxation of the crystal, with a search for lower electronic states, in our DFT code (16 atoms): 236 s on 32 vCPUs (Intel Xeon).", "r²SCAN Fermi sheets at 295 K, with their orbits in a magnetic field, in our DFT code (16 atoms): 705 s on 16 vCPUs (Intel Xeon).", "r²SCAN Fermi sheets at 0 K, with their orbits in a magnetic field, in our DFT code, 2 runs (16 atoms): 79 to 143 s each on 16 vCPUs (AMD EPYC 9755).", "PBEsol Fermi sheets at 295 K, with their orbits in a magnetic field, in our DFT code (16 atoms): 340 s on 16 vCPUs (AMD EPYC).", "LAK Fermi sheets at 295 K, with their orbits in a magnetic field, in our DFT code (16 atoms): 400 s on 16 vCPUs (AMD EPYC).", "HSE06 Fermi sheets at 295 K, with their orbits in a magnetic field, in our DFT code (16 atoms): 813 s on 16 vCPUs (AMD EPYC 9755).", "r²SCAN with spin–orbit coupling Fermi sheets at 295 K, with their orbits in a magnetic field, in our DFT code, in which at least one calculation stopped for want of memory: 241 s on 16 vCPUs (AMD EPYC 9R45).", "r²SCAN with spin–orbit coupling Fermi sheets at 295 K, with their orbits in a magnetic field, in our DFT code (16 atoms): 153 s on 16 vCPUs (AMD EPYC 9755).", "r²SCAN with spin–orbit coupling Fermi sheets at 295 K, for the sum over their triangles, in our DFT code (16 atoms): 2,445 s on 16 vCPUs (Intel Xeon)."]}